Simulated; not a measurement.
{"formula": "InAl3As4", "space_group": "P-43m", "property": "surface energy and band edges", "of": {"face": "(2 1 0)", "termination": "half a plane of InAl, with As at 0.56 Å beneath it as cut"}, "method": {"name": "r²SCAN on a slab, with HSE06 for the band edges that are marked so", "program": "dft", "known_error": "In our tests on ten faces, ionisation energies were on average 0.4 eV off in HSE06 and 0.8 in r²SCAN, and up to 1.1 and 1.7 too low (MgO), and seven faces' affinities 0.3 and 0.4 eV off on average, and up to 0.9 and 1.2; the surface energy is untested."}, "notes": ["The band edges are the crystal's own, and leave out the face's states in the gap.", "The cut leaves half of one plane on each side, and a face that ends in a whole plane can have very different values.", "The cut breaks 8.0 Al–As (2.47 Å) and 2.7 In–As (2.61 Å) bonds per nm², for the two new faces together.", "The slab is bare and stoichiometric. A learned potential (PET-OMat) chose its cut and starting positions, from which r²SCAN relaxed it, with its middle held. A reconstruction may have been missed.", "The remaining notes are on the crystal's structure and ground state.", "The gap in r²SCAN is typically 20 to 30% too narrow, by our tests."], "caution": "Some of these results are doubtful; see the notes after them.", "values": {"surface_energy_J_per_m2": 1.09, "ionisation_energy_eV": 5.49, "electron_affinity_eV": 3.61, "ionisation_energy_hse06_eV": 5.67, "electron_affinity_hse06_eV": 3.49, "gap_at_face_eV": 1.15, "filled_surface_states_above_valence_top_eV": 0.18, "empty_surface_states_below_conduction_bottom_eV": 0.55, "tensile_surface_stress_averaged_over_directions_N_per_m": 1.6, "outer_atoms_move_out_from_slab_middle_A": {"Al": -1.26, "In": -0.54}}, "structure": {"cell": {"a": 5.78}, "sites": [["In", "1a", 0, 0, 0], ["Al", "3c", 0, 0.5, 0.5], ["As", "4e", 0.2606, 0.2606, 0.2606]], "relaxed_in": "r²SCAN", "starting_structure": "an ordered model of a disordered alloy, made by putting other elements into a structure from the Materials Project or the Crystallography Open Database and relaxing it with the learned potential PET-OMat", "slab": {"atoms": 96, "thickness_A": 15.5, "surface_cell": {"a": 11.56, "b": 12.92, "gamma": 90.0}}}, "ground_state": {"method": "r²SCAN", "program": "dft", "energy_above_hull_meV_per_atom": 11, "magnetic_order": "none"}, "notes_on_the_results": {"notes": ["Relaxing forms new Al–As bonds of 2.51 Å in place of severed ones.", "It moves Al atoms by up to 2.6 Å, so the values are of a face that has rearranged, and may no longer end as it was cut.", "The surface stress isn't converged with thickness: a thinner slab gives 0.7 N/m.", "Another cut of this face, which the learned potential puts about as low or lower, wasn't calculated to the end or failed a check."]}, "run_times": {"this_property": ["The learned potential PET-OMat, first guess at the structure, which DFT may not use (8 atoms): 7 s on 4 vCPUs (AMD EPYC).", "The learned potential PET-OMat, screening and relaxations of candidate slabs, 3 runs (at most 128 atoms): from 63 s (1 face) to 4.5 min (9 faces) on 16 vCPUs, summing to 7.0 min.", "r²SCAN single point, 9 runs: from 16 s (40 atoms, 12 k-points, cell with vacuum) to 1.7 min (48 atoms, 50 k-points, cell with vacuum) on 16 vCPUs (AMD EPYC), summing to 7.3 min.", "r²SCAN single point, 11 runs: from 9 s (8 atoms, 80 k-points) to 84 s (8 atoms, 1,300 k-points) on 4 vCPUs (AMD EPYC), summing to 6.0 min.", "r²SCAN relaxation in a fixed cell, 6 runs (cell with vacuum): from 16 s (24 atoms, 9 k-points, 6 steps) to 6.0 min (96 atoms, 4 k-points, 18 steps) on 16 vCPUs (AMD EPYC), summing to 10 min.", "r²SCAN single point with band energies, 3 runs (cell with vacuum): from 31 s (32 atoms, 16 k-points, bands at 24 k-points) to 4.3 min (96 atoms, 9 k-points, bands at 12 k-points) on 16 vCPUs (AMD EPYC), summing to 5.4 min.", "r²SCAN single point with band energies, 2 runs (8 atoms, bands at 1 k-point): 5 s (32 k-points) and 6 s (54 k-points) on 4 vCPUs (AMD EPYC).", "HSE06 single point (8 atoms, 54 k-points): 10 s on 16 vCPUs (AMD EPYC).", "HSE06 single point, 2 runs (24 atoms, cell with vacuum): 3.0 min (9 k-points) and 3.3 min (6 k-points) on 16 vCPUs (AMD EPYC).", "HSE06 single point (64 atoms, 4 k-points, cell with vacuum): 4.0 h on 32 vCPUs (AMD EPYC).", "Together these used 138 vCPU-hours.", "These runs were for 4 cuts of its faces together."]}}